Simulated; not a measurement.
{"formula": "FeTa2S4", "space_group": "P-3m1", "property": "magnetic ordering temperature, exchange couplings and magnons", "method": {"name": "r²SCAN linear response, with a classical Monte Carlo", "program": "The DFT code and UppASD 6.0.2"}, "notes": ["These values belong to the calculated collinear order, which may well not be the real one, and another order would have others.", "The spins are turned slightly, with all the electrons free to relax, and the energy is mapped on E = −Σ J e·e over pairs of unit vectors, so a positive J favours parallel spins.", "The Curie–Weiss temperature is much rougher than an ordering temperature, and can have the wrong sign where couplings compete.", "A coupling's neighbours are the number of such pairs that an atom of its first site has, on average.", "An element's sites are numbered as they come in the structure.", "The values leave out spin–orbit coupling.", "The remaining notes are on the crystal's structure and ground state.", "Without a U, r²SCAN+rVV10 can turn an insulating sulfide or selenide with moments into a metal, as r²SCAN did GaV₄S₈ in our tests, though most such metals had no gap in HSE06 either.", "r²SCAN+rVV10 can give a metal moments that are too large, or that the real one lacks, and can choose the wrong order.", "r²SCAN puts the magnetic metals Cr, Fe and Co too low in energy beside many of their compounds, so this crystal's energy above the hull may be too high."], "caution": "Some of these results are doubtful; see the notes after them.", "values": {"neel_temperature_K": 125, "mean_field_temperature_K": 153, "curie_weiss_temperature_K": 120, "model_keeps_the_order": true, "magnon_bandwidth_meV": 33, "mean_spins_with_what_they_induce_μB": {"Fe": 3.37}, "chief_couplings": [{"pair": "Fe–Fe", "distance_Å": 3.32, "neighbours": 6, "spins": "parallel", "J_meV": 4.62}, {"pair": "Fe–Fe", "distance_Å": 6.63, "neighbours": 6, "spins": "parallel", "J_meV": 0.87}, {"pair": "Fe–Fe", "distance_Å": 11.49, "neighbours": 6, "spins": "parallel", "J_meV": 0.48}, {"pair": "Fe–Fe", "distance_Å": 11.96, "neighbours": 12, "spins": "parallel", "J_meV": 0.24}, {"pair": "Fe–Fe", "distance_Å": 12.74, "neighbours": 12, "spins": "opposed", "J_meV": -0.14}]}, "structure": {"cell": {"a": 3.317, "c": 12.305}, "sites": [["Fe", "1a", 0, 0, 0], ["Ta", "2c", 0, 0, 0.2551], ["S", "2d", "1/3", "2/3", 0.1241], ["S", "2d", "1/3", "2/3", 0.38]], "relaxed_in": "r²SCAN+rVV10", "starting_structure": "a calculated one from the Alexandria database"}, "ground_state": {"method": "r²SCAN+rVV10", "program": "dft", "energy_above_hull_meV_per_atom": 87, "magnetic_order": "antiferromagnetic"}, "notes_on_the_results": {"notes": ["In this calculation it is a metal. The moment on S1 (0.10 μB) counts as induced, and not as a spin. Induced moments are by Hirshfeld's partitioning.", "All of one atom's couplings add up to: Fe +39.5 meV. In such a sum each counts as positive where it favours this order. The model fades them out between 12 and 24 Å, and each sum is of the faded ones, though the chief couplings are given whole. In the model, parallel spins lie 4.3 meV per spin above this order, with the structure held.", "In the model this order is stable against every small turn, so no spiral, canting or other order lies lower.", "The magnons are from linear spin-wave theory without anisotropy, and long waves travel at 4.7 km/s. But the long waves depend too much on distant couplings for that to be given as a value. The higher magnons would be broadened by the electrons' spin flips.", "The response is on a k-mesh of 450 points, with a smearing of 0.1 eV.", "A metal's distant couplings converge slowly. In our test on 142 metals of up to 16 atoms, by the force theorem, a k-mesh 1.5 times as fine, with the couplings faded out by 36 Å, changed the mean-field temperature by a median 1%. It changed those stiffnesses and magnon speeds that we would give as values by a median 3%, and one in ten by over 14%, and it reversed the order's stability against small turns in 9 of the metals."]}, "run_times": {"this_property": ["r²SCAN single point (14 atoms, 144 k-points, spin-polarised, light settings): 8 s on 4 vCPUs (AMD EPYC).", "r²SCAN single point with exchange couplings (14 atoms, 450 k-points, spin-polarised): 9.3 min on 16 vCPUs (Intel Xeon).", "UppASD, classical Heisenberg Monte Carlo temperature scan with the model's ground state and spin waves (2 spins and 476 couplings per cell, supercells of some thousands of spins): 6.7 min on 2 vCPUs (AMD EPYC).", "Together these used 2.7 vCPU-hours."]}}